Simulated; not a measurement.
{"formula": "Ba4B2ON4", "space_group": "Cmce", "property": "surface energy and band edges", "of": {"face": "(1 0 0)", "termination": "Ba, with BN2 at 0.61 Å beneath it as cut"}, "method": {"name": "r²SCAN on a slab, with HSE06 for the band edges that are marked so", "program": "dft", "known_error": "In our tests on ten faces, ionisation energies were on average 0.4 eV off in HSE06 and 0.8 in r²SCAN, and up to 1.1 and 1.7 too low (MgO), and seven faces' affinities 0.3 and 0.4 eV off on average, and up to 0.9 and 1.2; the surface energy is untested."}, "notes": ["The band edges are the crystal's own, and leave out the face's states in the gap.", "The cut breaks 15.0 Ba–N (3.31 Å) bonds per nm², besides 7.5 Ba–B (2.98 Å) contacts, for the two new faces together.", "The slab is bare and stoichiometric. A learned potential (PET-OMat) chose its cut and starting positions, from which r²SCAN relaxed it, with its middle held. A reconstruction may have been missed.", "The remaining notes are on the crystal's structure and ground state.", "The gap in r²SCAN is typically 20 to 30% too narrow, by our tests."], "structure": {"cell": {"a": 15.813, "b": 7.295, "c": 7.323}, "sites": [["Ba", "8d", 0.1741, 0, 0], ["Ba", "8f", 0, 0.1936, 0.3065], ["B", "8d", 0.3623, 0, 0], ["O", "4a", 0, 0, 0], ["N", "16g", 0.1342, 0.13, 0.6289]], "relaxed_in": "r²SCAN", "starting_structure": "a measured one from the Crystallography Open Database", "slab": {"atoms": 66, "thickness_A": 23.7, "surface_cell": {"a": 7.3, "b": 7.32, "gamma": 90.0}}}, "values": {"surface_energy_J_per_m2": 0.3, "ionisation_energy_eV": 3.06, "electron_affinity_eV": -0.18, "ionisation_energy_hse06_eV": 3.51, "electron_affinity_hse06_eV": -0.49, "filled_surface_states_above_valence_top_eV": 0.12, "tensile_surface_stress_averaged_over_directions_N_per_m": 0.7, "outer_atoms_move_out_from_slab_middle_A": {"Ba": -0.12}}, "ground_state": {"method": "r²SCAN", "program": "dft", "energy_above_hull_meV_per_atom": 0, "magnetic_order": "none"}, "notes_on_the_results": {"notes": ["The slab's lowest empty level lies 0.7 eV below the crystal's conduction band. It isn't counted as a state of the face, since it is bound by under 0.7 eV, if at all, and so probably spreads into the vacuum."]}, "run_times": {"this_property": ["The learned potential PET-OMat, first guess at the structure, which DFT may not use (22 atoms): 8 s on 4 vCPUs (Intel Xeon).", "The learned potential PET-OMat, screening and relaxations of candidate slabs, 3 runs (at most 128 atoms): from 87 s (1 face) to 5.6 min (12 faces) on 16 vCPUs, summing to 10 min.", "r²SCAN relaxation in a fixed cell, 6 runs (cell with vacuum): from 18 s (44 atoms, 9 k-points, 4 steps) to 3.1 min (110 atoms, 6 k-points, 8 steps) on 16 vCPUs (AMD EPYC), summing to 6.5 min.", "r²SCAN single point, 6 runs: from 15 s (22 atoms, 36 k-points) to 34 s (44 atoms, 9 k-points, cell with vacuum) on 4 vCPUs (AMD EPYC), summing to 2.3 min.", "r²SCAN single point, 6 runs (cell with vacuum): from 14 s (44 atoms, 9 k-points) to 75 s (110 atoms, 6 k-points) on 16 vCPUs (AMD EPYC), summing to 3.1 min.", "r²SCAN single point with band energies, 3 runs (cell with vacuum): from 46 s (66 atoms, 9 k-points, bands at 16 k-points) to 4.3 min (110 atoms, 6 k-points, bands at 14 k-points) on 16 vCPUs (AMD EPYC), summing to 6.6 min.", "r²SCAN single point with band energies (22 atoms, 3×3×3 k-mesh, bands at 1 k-point): 10 s on 4 vCPUs (AMD EPYC).", "HSE06 single point with band energies, 2 runs (22 atoms, 3×3×3 k-mesh): 26 s (bands at 1 k-point) and 28 s (bands at 2 k-points) on 16 vCPUs (AMD EPYC).", "HSE06 single point, 3 runs (cell with vacuum): from 9.2 min (44 atoms, 4 k-points) to 38 min (66 atoms, 2 k-points) on 16 vCPUs (AMD EPYC), summing to 57 min.", "Together these used 23 vCPU-hours.", "These runs were for 3 cuts of its faces together."]}}